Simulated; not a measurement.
{"formula": "Li5Au2Tl", "space_group": "I4/mmm", "property": "plasma frequency and Fermi velocity", "method": {"name": "r²SCAN", "program": "The DFT code and BoltzTraP2 26.3.1", "known_error": "In our tests on 28 metals, its plasma frequencies missed the measured ones by 13% in the median and were mostly too high, most of all in the magnets Fe and FeSn, at 1.7 and 2.6 times the measured."}, "notes": ["BoltzTraP2 interpolated the bands from 330 irreducible k-points. The sums over the Fermi surface are at 300 K, without spin–orbit coupling. The plasma frequency is Drude's, unscreened. All electrons are taken to have one mean free path λ, which isn't calculated. Correlations that make electrons heavier are left out."], "values": {"plasma_frequency_eV": 6.23, "rms_fermi_velocity_1e5_m_per_s": 8.97, "resistivity_times_mean_free_path_1e-16_ohm_m2": 12.0, "lowest_plasma_frequency_eV": 5.53, "highest_plasma_frequency_eV": 6.55, "resistivity_times_mean_free_path_along_best_axis_1e-16_ohm_m2": 11.2, "resistivity_times_mean_free_path_along_worst_axis_1e-16_ohm_m2": 13.8}, "structure": {"cell": {"a": 4.311, "c": 14.401}, "sites": [["Li", "2a", 0, 0, 0], ["Li", "8g", 0, 0.5, 0.1419], ["Au", "4e", 0, 0, 0.2486], ["Tl", "2b", 0, 0, 0.5]], "relaxed_in": "r²SCAN", "starting_structure": "a calculated one from the Alexandria database"}, "ground_state": {"method": "r²SCAN", "program": "dft", "energy_above_hull_meV_per_atom": 16, "magnetic_order": "none"}, "notes_on_the_results": {"notes": ["The plasma frequency is 6.55 eV in the ab plane and 5.53 along c, with a root mean square of 6.23. On their own k-mesh, these sums have 0.31 states per eV and atom at the Fermi level.", "The resistivity times λ is 11.2 × 10⁻¹⁶ Ω m² in the ab plane and 13.8 along c, with a harmonic mean of 12.0."]}, "run_times": {"this_property": ["r²SCAN single point with band energies, 2 runs (8 atoms, 400 k-points): 13 s (bands at 65 k-points) and 13 s (bands at 161 k-points) on 4 vCPUs (Intel Xeon).", "r²SCAN single point with band energies, 3 runs (8 atoms, 400 k-points): from 4 s to 7 s (both of those: bands at 320 k-points) on 16 vCPUs, summing to 17 s.", "BoltzTraP2, band interpolation and Boltzmann transport, 3 runs (8 atoms, 6 bands): from 10 s (161 irreducible k-points) to 11 s (65 irreducible k-points) on 4 vCPUs (AMD EPYC), summing to 31 s.", "Together these used 8.3 vCPU-minutes."]}}